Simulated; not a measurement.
{"material": "amorphous Zr₆₁W₃₉", "family": "amorphous metals", "design": {"base": "Zr", "second": "W", "second_percent": 39, "third": null, "third_percent": 0, "fourth": null, "fourth_percent": 0}, "nominal_atomic_percent": {"W": 39.0, "Zr": 61.0}, "method": "One cell of this glass, which learned potentials quenched from the melt and DFT then relaxed. One cell's values scatter about the glass's. So fast a quench leaves more disorder than a real glass has, and the composition may really crystallise or unmix. VASP then calculated the cells in r²SCAN at one k-point, without spin. A cell counts as relaxed if no force is over 0.15 eV/Å. For the moduli, our DFT code relaxed the atoms of this cell further, to a tolerance of 0.01 eV/Å, in r²SCAN at one k-point, at VASP's volume and with spin treated as in VASP. Atoms moved by up to 0.52 Å, so the moduli are of a slightly different structure from the other values'. Our DFT code then relaxed the atoms again under each of six strains, at ±1%. A cell gives no moduli if an atom then moves by over 0.15 Å. One k-point is coarse for a metal, so a finer mesh could move the moduli either way. The moduli are Voigt's averages, an upper bound. Neighbours are counted within the mean of their solid-angle shells, and their means are over the atoms. The mean bond length averages each kind of bond's median. The formation energy is from the elements' crystals and molecules, whose runs had their own cutoff and k-meshes, with no correction.", "check_against_measurements": {"summary": "Against measurements on amorphous metals, this method's mean error, and its root-mean-square error in a change, were: density 3% high and 9% (31 cases); Young's modulus 9% low and 17% (58 cases, and 2 with no value). Over amorphous materials of all sorts, they were 1% high and 2% for 50 bond lengths, and 1% high and 13% for 53 coordination numbers. No formation energy or thermal conductivity was compared. Magnetisations were compared almost only for alloys rich in Fe, Co and Ni. The spins start parallel, so a dilute alloy can keep a moment here and really be no ferromagnet, as Co₄₅Y₅₅ did, with 0.12 T. Moduli for which DFT relaxed the atoms under strain, as here, weren't compared with measurements. In those that were, a learned potential proposed how the atoms shift, which relaxes them less fully, and so gives stiffer values. So this record's method is probably further below measured moduli, on average, than that comparison shows.", "properties": {"density": {"bar": "missed, with an error in a change of 9%, against a bar of 5.5% and 80% for predicting no change", "least_change_taken_as_resolved": "10%"}, "Young's modulus": {"bar": "unchecked", "least_change_taken_as_resolved": "22%"}}}, "atoms_in_the_cell": {"W": 39, "Zr": 61}, "density_g_per_cm3": 10.328, "youngs_modulus_gpa": 76.495, "mean_coordination": 12.46, "mean_bond_length_angstrom": 3.082, "formation_energy_ev_per_atom": 0.2, "bulk_modulus_gpa": 127.533, "shear_modulus_gpa": 27.319, "failures": [], "structure_from_the_learned_potential": {"cubic_cell_side_angstrom": 12.711, "positions_angstrom": {"W": [[10.845, 1.696, 12.441], [6.579, 9.099, 10.488], [12.682, 12.707, 11.336], [0.141, 10.378, 2.45], [8.673, 8.364, 9.004], [0.066, 3.293, 4.022], [8.794, 1.833, 4.202], [0.867, 0.454, 3.387], [8.878, 0.288, 6.533], [5.558, 10.308, 4.77], [1.523, 8.086, 3.221], [7.732, 9.59, 3.274], [0.56, 7.595, 5.745], [5.274, 4.011, 10.663], [3.668, 11.042, 6.564], [1.882, 6.721, 7.848], [1.515, 12.458, 5.783], [0.659, 10.171, 5.11], [12.292, 10.142, 12.404], [2.652, 0.536, 11.525], [3.871, 2.023, 9.906], [6.675, 1.819, 5.909], [8.777, 7.362, 4.299], [0.234, 5.34, 10.127], [8.606, 1.112, 11.278], [1.612, 11.796, 0.73], [1.842, 10.775, 10.774], [3.233, 6.196, 2.236], [4.772, 5.499, 4.009], [6.274, 11.982, 6.788], [12.286, 7.98, 1.149], [4.412, 3.321, 5.425], [6.282, 7.673, 4.945], [10.961, 1.881, 2.605], [12.202, 7.105, 8.484], [11.638, 12.408, 1.298], [7.39, 12.358, 4.262], [1.822, 2.307, 5.651], [10.154, 11.854, 11.671]], "Zr": [[4.628, 6.136, 7.002], [5.558, 4.41, 0.707], [2.08, 5.246, 5.232], [8.571, 11.137, 8.899], [10.543, 11.872, 4.024], [5.855, 11.546, 2.115], [2.905, 10.795, 3.314], [4.602, 7.058, 12.362], [9.951, 10.057, 1.492], [10.915, 5.871, 5.897], [3.142, 3.34, 12.395], [12.459, 4.006, 7.603], [9.736, 5.786, 8.946], [0.707, 2.704, 10.593], [6.969, 1.121, 8.904], [11.509, 4.325, 0.802], [7.187, 4.551, 5.011], [9.424, 9.143, 11.47], [11.686, 10.294, 9.62], [7.911, 6.779, 6.956], [9.987, 4.266, 3.711], [8.386, 9.995, 5.893], [2.631, 3.713, 8.031], [3.104, 5.626, 10.136], [11.159, 8.648, 3.977], [1.077, 8.094, 10.682], [5.992, 3.806, 7.896], [8.652, 0.264, 1.538], [7.227, 11.416, 11.737], [5.819, 1.432, 12.102], [1.314, 0.345, 8.619], [6.255, 6.585, 9.64], [4.571, 11.712, 9.448], [10.825, 8.755, 6.972], [1.402, 5.833, 0.216], [5.9, 9.213, 7.593], [10.628, 0.99, 9.182], [8.603, 3.387, 1.031], [10.612, 3.805, 10.682], [11.139, 6.91, 11.46], [4.086, 1.175, 7.288], [9.704, 6.894, 1.648], [12.653, 5.859, 3.083], [3.82, 8.746, 9.725], [6.167, 2.339, 2.952], [8.024, 6.171, 11.943], [4.298, 0.447, 4.513], [3.367, 8.346, 5.457], [4.751, 8.458, 2.594], [6.965, 6.189, 2.363], [9.09, 3.193, 7.121], [11.466, 11.647, 6.973], [4.305, 10.719, 12.399], [11.505, 1.632, 5.701], [3.589, 0.869, 1.588], [2.701, 3.456, 2.881], [7.816, 3.574, 10.448], [2.229, 8.907, 0.654], [0.775, 1.944, 0.942], [1.428, 9.74, 7.861], [7.013, 8.834, 0.626]]}}, "structure_relaxed_by_dft": {"cubic_cell_side_angstrom": 12.698, "positions_angstrom": {"W": [[10.79, 1.699, 12.493], [6.513, 9.349, 10.337], [12.639, 12.674, 11.274], [0.142, 10.281, 2.422], [8.978, 8.298, 8.608], [0.246, 3.016, 3.767], [8.795, 1.806, 4.262], [0.783, 0.402, 3.356], [8.868, 0.181, 6.558], [5.554, 10.269, 4.76], [1.552, 8.053, 3.422], [7.72, 9.62, 3.171], [0.456, 7.554, 5.936], [5.506, 4.173, 10.901], [3.707, 11.134, 6.654], [1.941, 6.742, 7.897], [1.558, 12.445, 5.784], [0.625, 10.179, 5.112], [12.324, 10.013, 12.394], [2.663, 0.617, 11.427], [3.986, 2.214, 9.875], [6.611, 1.815, 5.907], [8.692, 7.307, 4.036], [0.22, 5.388, 9.686], [8.551, 1.032, 11.395], [1.587, 11.726, 0.718], [1.868, 10.809, 10.758], [2.703, 6.06, 2.024], [4.556, 5.642, 3.763], [6.298, 11.926, 6.817], [12.557, 7.764, 1.257], [4.411, 3.398, 5.352], [6.245, 7.677, 4.864], [10.899, 1.739, 2.665], [12.0, 7.378, 8.444], [11.616, 12.294, 1.242], [7.403, 12.259, 4.284], [1.891, 2.294, 5.617], [10.152, 11.771, 11.61]], "Zr": [[4.64, 6.095, 6.898], [5.535, 4.132, 1.048], [2.194, 5.294, 5.195], [8.549, 11.118, 8.888], [10.557, 11.751, 4.077], [5.725, 11.555, 2.137], [2.884, 10.744, 3.368], [4.575, 6.733, 12.454], [9.931, 9.879, 1.351], [10.383, 6.511, 6.152], [3.189, 3.426, 12.375], [12.41, 4.426, 6.991], [9.698, 5.626, 8.997], [0.729, 2.777, 10.528], [6.98, 1.157, 8.897], [11.667, 4.159, 1.289], [7.073, 4.525, 4.825], [9.182, 9.026, 11.218], [11.675, 10.236, 9.661], [7.665, 6.615, 6.912], [10.046, 4.295, 4.046], [8.376, 9.773, 5.894], [2.509, 3.765, 7.93], [3.266, 5.586, 10.013], [11.157, 8.568, 3.879], [1.168, 8.073, 10.632], [5.941, 3.838, 7.98], [8.672, 0.141, 1.611], [7.187, 11.395, 11.808], [5.723, 1.392, 12.057], [1.416, 0.429, 8.646], [6.403, 6.688, 9.666], [4.639, 11.724, 9.5], [11.087, 9.445, 6.811], [1.065, 5.587, 12.421], [5.878, 9.157, 7.574], [10.506, 1.242, 9.28], [8.657, 3.367, 1.24], [10.695, 4.103, 11.199], [11.224, 7.148, 11.335], [4.117, 1.217, 7.353], [9.938, 6.712, 1.499], [12.577, 5.847, 3.489], [3.861, 8.74, 9.832], [6.187, 2.102, 2.96], [8.009, 6.014, 12.016], [4.321, 0.417, 4.569], [3.334, 8.435, 5.603], [4.643, 8.366, 2.599], [7.059, 6.197, 2.237], [8.982, 3.183, 7.041], [11.611, 12.0, 7.231], [4.272, 10.784, 12.406], [11.486, 1.629, 5.71], [3.523, 0.86, 1.574], [2.866, 3.3, 2.857], [8.01, 3.464, 10.454], [2.317, 8.813, 0.689], [0.764, 1.881, 0.819], [1.485, 9.789, 7.926], [6.779, 8.772, 0.502]]}}, "run_times": ["tight r²SCAN relaxation in our DFT code, 6 runs (100 atoms): 34 to 219 s each on 16 vCPUs (AMD EPYC).", "r²SCAN relaxations in our DFT code at a strain of each sign, 31 runs (100 atoms): 53 to 161 s each on 16 vCPUs (AMD EPYC, Intel Xeon)."]}